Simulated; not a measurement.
{"material": "amorphous Ge₂₁Sn₁₅Se₆₄", "nominal_atomic_percent": {"Ge": 21.0, "Se": 64.0, "Sn": 15.0}, "how_its_cells_were_made": "A learned potential (a NEP) cooled 6 melts of about 100 atoms (starting temperature 1200 K) at 0.7 K/ps, under 0.3 GPa, and another, PET-MAD, annealed them. VASP, in r²SCAN+rVV10 without spin, then relaxed each glass's atoms and volume at 0 K. The melts were cooled under a load, which was chosen to bring six trial glasses near their measured densities. So fast a quench leaves more disorder than a real glass has, and the composition may really crystallise or unmix.", "cell": "Number 1 of 6. One cell's values scatter about the glass's.", "atoms_in_the_cell": {"Ge": 21, "Se": 64, "Sn": 15}, "structure": {"method": "A learned potential's quench, last relaxed in r²SCAN+rVV10 by our DFT code.", "cubic_cell_side_angstrom": 14.371, "positions_angstrom": {"Ge": [[0.2, 0.16, 13.25], [6.32, 12.71, 6.2], [8.8, 2.63, 9.51], [1.58, 4.01, 3.91], [11.03, 0.16, 0.05], [6.49, 4.52, 9.64], [7.84, 8.79, 11.1], [4.61, 4.49, 6.32], [4.03, 14.06, 13.03], [11.74, 9.01, 5.56], [7.65, 14.23, 13.41], [8.16, 4.57, 4.38], [13.98, 7.3, 3.11], [1.06, 13.36, 2.26], [10.62, 6.65, 12.58], [1.52, 9.34, 8.47], [9.67, 14.11, 7.07], [13.48, 2.14, 3.16], [13.63, 8.27, 13.91], [6.06, 11.01, 14.07], [10.55, 6.36, 3.49]], "Se": [[11.25, 0.96, 5.79], [0.82, 3.1, 1.84], [14.29, 9.16, 1.69], [4.08, 14.1, 10.65], [0.44, 7.33, 9.18], [3.67, 3.08, 4.57], [7.9, 12.32, 0.4], [2.14, 9.38, 6.18], [0.37, 12.51, 0.11], [5.01, 4.79, 12.84], [1.67, 13.41, 6.55], [14.21, 10.99, 8.62], [12.97, 1.6, 14.29], [8.61, 12.82, 5.38], [13.39, 4.12, 8.49], [6.22, 11.88, 8.39], [5.24, 3.1, 8.14], [5.15, 0.35, 5.89], [3.06, 0.21, 2.51], [11.68, 6.22, 10.53], [5.28, 5.89, 2.02], [2.11, 1.96, 7.89], [1.82, 6.35, 3.5], [9.66, 10.2, 10.71], [5.11, 6.09, 10.85], [10.37, 13.47, 2.09], [3.8, 11.88, 13.97], [0.14, 6.11, 13.46], [7.17, 8.09, 8.92], [11.28, 8.6, 13.75], [5.69, 1.01, 14.07], [11.43, 12.82, 12.79], [6.47, 9.53, 1.51], [11.33, 2.91, 2.44], [3.36, 9.77, 9.85], [12.35, 11.26, 5.12], [7.65, 13.67, 11.1], [1.66, 11.36, 3.4], [8.28, 6.78, 12.29], [3.13, 8.07, 0.11], [6.42, 5.83, 5.54], [13.62, 14.19, 3.56], [14.33, 0.04, 10.88], [13.5, 7.47, 5.41], [7.93, 1.06, 7.9], [10.94, 12.76, 8.6], [8.65, 5.62, 2.29], [10.14, 8.68, 3.84], [10.95, 1.95, 10.23], [9.25, 1.59, 13.79], [11.0, 8.26, 7.66], [7.58, 2.27, 4.08], [0.35, 9.68, 12.36], [10.84, 4.61, 13.68], [10.21, 5.09, 5.49], [2.29, 1.3, 13.57], [2.26, 3.94, 11.08], [5.23, 11.28, 4.67], [2.98, 6.01, 7.17], [7.09, 2.8, 11.15], [12.43, 5.89, 2.08], [5.91, 9.96, 11.92], [8.67, 4.84, 8.66], [13.98, 3.39, 5.2]], "Sn": [[8.97, 10.19, 8.08], [13.79, 1.63, 7.58], [12.54, 8.89, 10.02], [10.17, 13.9, 10.81], [12.94, 4.26, 12.01], [0.4, 11.29, 6.0], [1.98, 7.62, 11.66], [3.02, 5.42, 0.6], [2.15, 1.43, 10.51], [9.88, 1.17, 3.61], [4.24, 8.35, 2.61], [3.42, 13.16, 4.65], [5.83, 7.28, 14.06], [1.54, 4.45, 8.66], [5.05, 9.51, 7.7]]}}, "density": {"method": "The volume that VASP's r²SCAN+rVV10 gave after the learned potential's quench.", "known_error": "It was about 4% under the measured density in 32 chalcogenide glasses and films.", "g_per_cm3": 4.68}, "thermal_conductivity": {"method": "Calculated by the harmonic theory of Allen and Feldman, in r²SCAN+rVV10 without spin, by our plane-wave PAW DFT code. That relaxed the cell's atoms again at its volume, to 0.003 eV/Å, and found its force constants by perturbation theory, at 300 eV and Γ. They were interpolated to 4×4×4 wavevectors, with the long-ranged forces of the Born charges. A mode's diffusivity sums its couplings to the others by the heat flux, and we gave that sum's delta function a Gaussian's standard deviation of 0.4 meV, which is four spacings of the lower half of the modes. The modes have Bose–Einstein statistics, and the structure is frozen at every temperature. Anharmonicity, the long free paths of sound waves, any electrons' heat and a film's interfaces are left out.", "known_error": "It usually reads low, and it failed its check on changes. For about 35 chalcogenide glasses and films at room temperature, it gave a median of about 0.75 of the measured value, and 0.6 to 1.15 for eight in ten. Most bulk selenides read about 0.7, as did Ge₂Sb₂Te₅, the best-measured film, while one laboratory's films and two Te-rich glasses mostly read high. It followed the changes among bulk Ge–Ga–Se glasses, but among like tellurides it did worse than assuming none. Other temperatures are unchecked, and many such glasses soften or crystallise below 600 K.", "at_300_k_w_per_m_k": 0.164, "along_x_y_and_z_at_300_k_w_per_m_k": [0.206, 0.122, 0.164], "by_temperature_w_per_m_k": {"100 K": 0.145, "150 K": 0.155, "200 K": 0.16, "250 K": 0.162, "300 K": 0.164, "400 K": 0.165, "500 K": 0.166, "600 K": 0.166}}, "dielectric_response": {"method": "Perturbation theory in r²SCAN+rVV10 by our DFT code, on one shifted k-point, with the ions' part from the harmonic modes at Γ. One soft mode can dominate that part in a cell.", "known_error": "These weren't checked against measurements, and defect levels in a quenched cell's gap can inflate them. In 99 chalcogenide cells the electronic constant was a median 6% above that of a method in VASP, and the static one 9%. In this cell, the program warned that the k-points may be too few for this response.", "electronic_dielectric_constant": 7.94, "static_dielectric_constant": 14.6, "mean_born_charges_e": {"Ge": 2.57, "Se": -1.54, "Sn": 2.97}}, "run_times": ["r²SCAN+rVV10 relaxation, perturbation theory with a field and Allen–Feldman sums in our DFT code (100 atoms): 994 s on 16 vCPUs (AMD EPYC)."]}